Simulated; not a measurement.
{"formula": "SmRu2", "space_group": "P6_3/mmc", "property": "electric field gradients and quadrupole couplings", "method": {"name": "r²SCAN", "program": "our DFT code", "known_error": "In our tests on 74 crystals, none a known magnet or with a U, 83 quadrupole couplings lay typically 10% from the measured ones, but small ones can be far off, and in four salts with nearly degenerate d orbitals Fe's Mössbauer splittings were mostly 1.6 to 3 times too large."}, "notes": ["The gradients are those of the magnetic state, whose order, uneven filling of the orbitals or slight distortion can give a site a gradient or an asymmetry that the structure's symmetry forbids. An NQR line leaves out the hyperfine field of that order, which would split it.", "In our tests on five metals of lanthanides with 4f in the core, each relaxed in both codes, our DFT code's and VASP's gradients at atoms other than the lanthanide and Pt differed by up to a quarter, and small ones and their asymmetries by more.", "The remaining notes are on the crystal's structure and ground state.", "Sm is calculated as trivalent, with its 4f electrons held in the core, so their moment and levels are left out. Its PAW file is pslibrary's, regenerated with an added f projector that was set by agreement with VASP."], "caution": "Some of these results are doubtful; see the notes after them.", "values": {"sites": null}, "structure": {"cell": {"a": 5.261, "c": 9.059}, "sites": [["Sm", "4f", "1/3", "2/3", 0.0668], ["Ru", "2a", 0, 0, 0], ["Ru", "6h", 0.8306, 0.6612, 0.25]], "relaxed_in": "r²SCAN", "starting_structure": "a calculated one from the Materials Project"}, "ground_state": {"method": "r²SCAN", "program": "our DFT code", "energy_above_hull_meV_per_atom": 0, "magnetic_order_without_4f_moments": "antiferromagnetic", "kind_of_order_is_decided_in_this_method": false}, "notes_on_the_results": {"notes": ["The gradients are for atoms at rest. Vzz is the tensor's principal value of largest size, in 10²¹ V/m², and η its asymmetry. C_Q is the size of eQVzz/h, for ¹⁰¹Ru, which has spin 5/2 and Q = +460 mb (Stone, IAEA, INDC(NDS)-0833, 2021). A site's number counts its element's sites in the structure's order. None is given as a value, since a gradient at Ru didn't settle.", "At Ru1, Vzz = −5.21 along c and η = 0, so ¹⁰¹Ru has C_Q = 58.0 MHz and its highest NQR line at 17.4 MHz.", "The gradient at Ru2 didn't settle, since its Vzz of about −0.60 changes by 0.52 on a coarser mesh of k-points.", "By Löwdin's projections, Ru1's d orbitals hold 7.33 electrons, and dxy + dx²−y² − (dxz + dyz)/2 − dz² is +0.26, with z along the axis of Vzz. These counts move charge from anions to cations, so they compare only between sites with like neighbours, and to about 0.03 electron. A positive imbalance makes Vzz more positive, but uneven p orbitals, which aren't counted, often outweigh it.", "Vzz at other sites: Sm −2.13. Vzz at Sm is unsure, since the 4f electrons are frozen as a round shell, which leaves out their own gradient.", "At another element's site that isn't called unsure, a coarser mesh of k-points may change the gradient by up to a quarter, or by 0.04 × 10²¹ V/m² where it is small.", "The remaining notes are on the crystal's structure and ground state.", "Learned potentials relaxed some other structures of this formula and put them higher, and DFT didn't calculate them, so one may still be lower.", "The magnetic order is undecided, since the lowest states are too close to rank with confidence. DFT often gives a metal weak moments, outside its 4f shells, that the real one lacks, so this one's may not be real.", "The ground state leaves out spin–orbit coupling, which is strong on Ru, and can change or remove the moments, and with them the order and any gap."]}, "run_times": {"this_property": ["Our DFT code, r²SCAN single point with electric field gradients, 2 runs (12 atoms, spin-polarised): 56 s (600 k-points) and 66 s (1,008 k-points) on 16 vCPUs (AMD EPYC).", "Our DFT code, r²SCAN single point (12 atoms, 600 k-points, spin-polarised): 63 s on 16 vCPUs (AMD EPYC).", "Together these used 49 vCPU-minutes."]}}